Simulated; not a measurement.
{"formula": "MgRuPtSn", "space_group": "Pmmm", "property": "orbital make-up of the electronic states", "method": {"name": "r²SCAN, with Löwdin's projections of the states", "program": "our DFT code", "known_error": "In our tests on 61 crystals, our DFT code and VASP agreed within 0.05 eV on a centre and 1 point on a share nine times in ten, but another choice of orbitals often changes a share by 10 to 60% of itself, and typically moves a centre by 0.1 eV, or by 0.3 for an early metal's d and 0.7 for a metal's p."}, "notes": ["Our DFT code projects the states on free atoms' orbitals, made orthogonal by Löwdin's method, and our own script averages over energy, so counts and shares are approximate.", "A shell's centre is the mean energy of the middle 80% of its filled states, over all its element's atoms, and its marks are the means around their 10% and 90% points. Its count includes its share of the bonds, so a formally empty shell has one too.", "Energies are from the Fermi level, and states are counted down to −12 eV, or −17 for Sn 5s and Sn 5p. A shell may have gaps between its marks, so its centre is a mean and needn't be a level. Weight in a distant band can pull a mark far out, and the centre too.", "Densities of states are of both spins, and are converged to about 5%, except beside narrow peaks and in dips. Those at the Fermi level are averaged over about 0.1 eV, so beside a steep edge they take in its tail.", "The rest of the states lies in shells that aren't named, such as most elements' outer s, or in no orbital, as between the atoms. Most metals' empty p shells aren't projected on, so their neighbours' counts and shares take in part of that weight.", "These states are calculated without spin–orbit coupling, which would split Pt 5d and Sn 5p."], "caution": "The crystal's structure or ground state is in some doubt; see the notes after the results.", "values": {"filled_shells": {"Ru 4d": {"electrons_per_atom": 7.8, "centre_eV": -2.16, "lower_mark_eV": -4.7, "upper_mark_eV": -0.9}, "Pt 5d": {"electrons_per_atom": 9.2, "centre_eV": -3.82, "lower_mark_eV": -5.5, "upper_mark_eV": -1.9}, "Sn 5s": {"electrons_per_atom": 1.3, "centre_eV": -8.89, "lower_mark_eV": -10.6, "upper_mark_eV": -4.2}, "Sn 5p": {"electrons_per_atom": 2.8, "centre_eV": -4.53, "lower_mark_eV": -7.1, "upper_mark_eV": -1.6}}, "states_at_the_fermi_level_per_eV_per_atom": 0.31, "mean_states_per_eV_per_atom_in_ranges_from_the_fermi_level": {"−1.5 to 0 eV": 0.56, "−0.3 to 0 eV": 0.28, "0 to 0.3 eV": null, "0 to 1.5 eV": 0.42}, "shares_at_the_fermi_level_percent": {"Ru 4d": 58, "Sn 5p": 17, "Pt 5d": 9, "Sn 5s": 3, "the rest": 14}, "states_at_the_fermi_level_per_eV_per_atom_of_its_element": {"Ru 4d": 0.72, "Pt 5d": 0.11, "Sn 5s": 0.037, "Sn 5p": 0.21}}, "structure": {"cell": {"a": 3.394, "b": 4.28, "c": 4.411}, "sites": [["Mg", "1a", 0, 0, 0], ["Ru", "1d", 0.5, 0, 0.5], ["Pt", "1f", 0.5, 0.5, 0], ["Sn", "1g", 0, 0.5, 0.5]], "relaxed_in": "r²SCAN", "starting_structure": "a calculated one from the Alexandria database"}, "ground_state": {"method": "r²SCAN", "program": "our DFT code", "energy_above_hull_meV_per_atom": 86, "magnetic_order": "ferromagnetic", "kind_of_order_is_decided_in_this_method": false}, "notes_on_the_results": {"notes": ["No value is given for the mean density of states from 0 to 0.3 eV, since the k-mesh may be too coarse for it.", "Within 1.5 eV of the Fermi level the density of states, per eV and atom and averaged over about 0.1 eV, is highest (1.26) at the lower end of that range. Within 1.5 eV of the Fermi level it is lowest (0.25) at −0.40 eV.", "The remaining notes are on the crystal's structure and ground state.", "DFT often gives a metal weak moments that the real one lacks, so this one's may not be real.", "The moments vanish in a run with spin–orbit coupling, so the magnetic order that is given may exist only without it.", "The run with spin–orbit coupling was repeated from larger moments and by direct minimisation, which found no state that keeps the moments. No other order of spins was started. The first runs, with the coupling and without it, were on our DFT code, and the repeats on 0.2.0."]}, "run_times": {"this_property": ["Our DFT code, r²SCAN single point with density of states (4 atoms, 704 k-points, 4,275-point k-mesh for the density of states, spin-polarised): 22 s on 16 vCPUs (AMD EPYC)."]}}